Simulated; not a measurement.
{"step": "HCOOH* → HCOO* + H*", "covered_by": "O*, 12 in the cell, or 8.9 a nm²", "face": "Ru(10-15)", "about": "Part of a network of reactions for the thermal atomic layer deposition of Ru on itself. The slab was cut from the crystal at rev-vdW-DF2's lattice (a = 2.711, c = 4.276 Å), and is 7.2 Å thick, with its lowest 50% of atoms held. It has narrow (0001) terraces, between steps of both close-packed sorts. In rev-vdW-DF2's tests of this slab with Cl, CO and an adatom, a finer k-mesh than the energies' moved an energy of adsorption by up to 0.01 eV (0.6%), a wider cell (where the site was the same) by 0.01 eV (0.6%), and more held layers by 0.13 eV (7.0%), where the percentages are of those energies' mean size.", "method": "Plane-wave PAW DFT in our DFT code. rev-vdW-DF2 made the structures and vibrations, from starts that learned potentials proposed, and r²SCAN+rVV10, optB88-vdW and RPBE are single points on those structures. optB88-vdW is close kin to rev-vdW-DF2, so their agreement shows little. RPBE has no dispersion, so it binds large fragments too weakly, to the slab and to each other. A star marks what is adsorbed. Energies are electronic, with no zero-point energy unless they say so. PET-MAD ran with D3 dispersion. The slab is Ru80, with its lowest 40 atoms held, in a cell of 1.35 nm² by 25 Å, with a dipole correction. Its k-mesh is 2×2 shifted for structures and 3×3 for energies, which are extrapolated from a Gaussian smearing of 0.2 eV. Each energy had a search for lower electronic states. rev-vdW-DF2's also tested for a magnet, and the other methods have spin only where it found one. In a bond or a structure the slab's atoms are marked (s) and the layer's (l), and z is from the slab's highest atom under the layer alone. Atoms count as bonded within 1.22 times the sum of their covalent radii plus 0.1 Å, and hollows of different stacking aren't told apart. Wavenumbers are with the slab held still, so by the reduced mass the stretch of a bond to one of its atoms is too low, by up to about half where that atom is much the lighter. The layer is held still too, so the stretch of a heavy atom's bond to one of its light atoms can be several times too low. The layer's copies are spectators, and whatever the equation names is added to them. Every structure has that same count, which stay whole on the slab but are arranged anew, and its energy is taken against the layer alone, as its own search arranged it, which needn't be the lowest way. What is added can squeeze the spectators into the rest of a small cell, which can cost more than on a wide face at this coverage. Only a metal atom that is added, bare or in a complex, may bond to spectators, and not if one of its ligands is their like. Any other bond to one counts as another species, and so as another step. Whether such a layer would form, or last at a process's temperature, isn't tested here. Each reactant and product is at its lowest found, in a cell of its own with the whole layer.", "the_layer_alone_in_rev-vdW-DF2": {"copies_by_their_bonds": {"O to 3 Ru": 8, "O to 2 Ru": 4}}, "search": "The learned potential PET-MAD began 18 scans and 40 guesses with the bonds half made, tried tops in 112 further arrangements of the spectators, and refined the lowest. DFT tried 3 of its lowest paths, and a lower one may exist. Moves between sites, of the spectators too, are taken to be faster than the step.", "known_errors": ["Against 15 barriers of small molecules on Ru, Rh, Ir and NiAl, derived from measurements (three are those of functionals that match molecular beams, one of them RPBE), the mean absolute error was 0.41 eV (46% of the mean size) in rev-vdW-DF2, 0.50 (55%) in r²SCAN+rVV10, 0.35 (39%) in optB88-vdW and 0.16 (18%) in RPBE. On average rev-vdW-DF2 put the 7 from the gas 0.56 eV (77%) too low, the 5 splittings on the surface 0.29 eV (31%) too low and the 3 recombinations 0.28 eV (22%) too high. In rev-vdW-DF2, 29 differences between them of over 0.2 eV (0.87 on average) were 58% off, and 86% had the right sign. So rev-vdW-DF2 missed our pass mark (0.2 eV and 25%, with differences under 50% off and 85% right in sign). RPBE met it. Trends between faces are barely tested. No measured case had a halogen, a precursor or a large ligand, or was on Mo or a silicide.", "That check is of clean faces. Among spectators only two values were checked, water's binding among O on Ru and CO's barrier to burning among O on Rh (with 0.44 of a layer, against the measured 0.5), and the mean absolute error was 0.18 eV (20% of the mean size) in rev-vdW-DF2, 0.33 (37%) in r²SCAN+rVV10, 0.18 (21%) in optB88-vdW and 0.27 (30%) in RPBE. These are too few for a pass.", "A lower arrangement may exist. A fragment that is no step's reactant has seldom had such a start.", "Of 161 random states and tops on covered faces, a search twice as long from another seed found one lower by over 0.1 eV for 29 (18%), by 1.12 eV at most, and only a higher one for 25. It found one for 1 of the 2 that had none.", "In 14 random cases with no spin in the narrower cells, VASP's r²SCAN+rVV10 gave the saddles' heights over their two ends within 0.008 eV of this program's on average (1.0% of their mean size), and 0.04 eV at worst."], "outcome": "The top is a saddle that was converged on DFT's forces, with a negative curvature along its mode. DFT relaxations from its two sides gave the structures before and after it. Those could stop at 0.05 eV/Å, so either may be a shelf and no true minimum.", "top_above_the_reactants_eV": {"covered": {"rev-vdW-DF2": 0.92, "r²SCAN+rVV10": 1.01, "optB88-vdW": 0.93, "RPBE": 1.04, "range": "0.12 eV, 12% of their mean size (0.09 eV without RPBE)"}, "clean": {"rev-vdW-DF2": 0.47, "r²SCAN+rVV10": 0.6, "optB88-vdW": 0.44, "RPBE": 0.38}}, "top_above_the_free_molecule_eV": {"covered": {"rev-vdW-DF2": -0.05, "r²SCAN+rVV10": -0.18, "optB88-vdW": -0.11, "RPBE": 0.78, "range": "0.96 eV, 343% of their mean size (0.13 eV without RPBE)", "signs": "differ, but only by RPBE's"}, "clean": {"rev-vdW-DF2": -0.83, "r²SCAN+rVV10": -1.0, "optB88-vdW": -0.85, "RPBE": -0.14}}, "top_above_the_products_eV": {"covered": {"rev-vdW-DF2": 1.14, "r²SCAN+rVV10": 1.34, "optB88-vdW": 1.1, "RPBE": 0.99, "range": "0.35 eV, 31% of their mean size (0.24 eV without RPBE)"}, "clean": {"rev-vdW-DF2": 1.73, "r²SCAN+rVV10": 1.92, "optB88-vdW": 1.74, "RPBE": 1.72}}, "reaction_energy_eV": {"covered": {"rev-vdW-DF2": -0.22, "r²SCAN+rVV10": -0.33, "optB88-vdW": -0.17, "RPBE": 0.05, "range": "0.38 eV, 197% of their mean size (0.16 eV without RPBE)", "signs": "differ, but only by RPBE's"}, "clean": {"rev-vdW-DF2": -1.26, "r²SCAN+rVV10": -1.32, "optB88-vdW": -1.31, "RPBE": -1.34}}, "rise_of_the_top_from_the_clean_face_eV": {"rev-vdW-DF2": 0.79, "r²SCAN+rVV10": 0.82, "optB88-vdW": 0.74, "RPBE": 0.93, "range": "0.19 eV, 23% of their mean size (0.08 eV without RPBE)", "signs": "agree"}, "rates": {"about": "By transition-state theory, at kT/h over the highest in free energy of the top and the two sides, with no tunnelling, diffusion or count of equivalent paths. Where two fragments meet, a constant is per site, and is to be multiplied by both coverages. The adsorbate's atoms vibrate harmonically on a rigid slab, with imaginary modes and those under 50 cm⁻¹ raised to that, which understates the entropy of what is loosely bound. They leave out the layer's own vibrations and the entropy of its arrangements.", "°C": [200, 300, 400], "forward": {"rev-vdW-DF2_zero_point_change_to_the_top_eV": -0.23, "rev-vdW-DF2_prefactor_over_the_top_at_300_°C_per_s": "8.2e+12", "log10_rate_constant_per_s": {"rev-vdW-DF2": [5.4, 6.8, 7.8], "r²SCAN+rVV10": [4.5, 6.1, 7.2], "optB88-vdW": [5.3, 6.7, 7.7], "RPBE": [4.2, 5.8, 6.9], "range": [1.2, 1.0, 0.9], "range_without_RPBE": [0.9, 0.7, 0.6]}}, "backward": {"rev-vdW-DF2_zero_point_change_to_the_top_eV": -0.11, "rev-vdW-DF2_prefactor_over_the_top_at_300_°C_per_s": "7.7e+13", "log10_rate_constant_per_s": {"rev-vdW-DF2": [2.8, 4.9, 6.3], "r²SCAN+rVV10": [0.7, 3.1, 4.8], "optB88-vdW": [3.3, 5.2, 6.6], "RPBE": [4.5, 6.2, 7.4], "range": [3.8, 3.1, 2.6], "range_without_RPBE": [2.6, 2.1, 1.8]}}, "from_the_gas": {"about": "Of an ideal gas that is trapped at every collision, and then either leaves or takes this step, on 15 sites a nm². It assumes a free way to where the path begins, which may be a ready hole in the layer, so the real chance may be orders of magnitude lower.", "collisions_per_site_and_s_at_10_Pa": [12000.0, 11000.0, 10000.0], "log10_chance_per_collision_if_the_way_in_is_free": {"rev-vdW-DF2": [-1.8, -2.1, -2.2], "r²SCAN+rVV10": [-0.6, -1.0, -1.3], "optB88-vdW": [-1.2, -1.6, -1.8], "RPBE": [-10.7, -9.4, -8.4], "range": [10.1, 8.4, 7.1], "range_without_RPBE": [1.2, 1.1, 0.9]}}}, "in_rev-vdW-DF2": {"apart": {"HCOOH*": "O to 1 Ru", "H*": "H to 3 Ru", "HCOO*": "O to 1 Ru (×2)"}, "along_the_path": {"before": {"eV_against_the_top_on_the_structures_mesh": -0.61, "parting_O4–H5_Å": 1.01, "bonded": "O to 1 Ru"}, "top": {"eV_against_the_top_on_the_structures_mesh": 0.0, "parting_O4–H5_Å": 1.53, "bonded": "O to 1 Ru; H to 1 Ru"}, "after": {"eV_against_the_top_on_the_structures_mesh": -0.88, "parting_O4–H5_Å": 2.52, "bonded": "O to 1 Ru (×2); H to 4 Ru"}}, "at_the_top": {"bonds_to_the_slab_Å": {"O1–Ru(s)": [2.09], "H5–Ru(s)": [1.94]}, "own_bonds_Å": {"O1–C2": 1.27, "C2–H3": 1.11, "C2–O4": 1.26}, "bader_charge_e": -0.39, "bader_charges_e": {"O1": -1.05, "C2": 1.57, "H3": 0.11, "O4": -1.08, "H5": 0.06}, "work_function_eV": {"the_layer_alone": 6.38, "with_it": 6.19}, "wavenumbers_cm-1": "919i 61 98 138 201 325 336 507 723 820 973 1295 1298 1520 2954", "to_the_nearest_spectators_Å": ["O1–O(l) 2.67", "O1–O(l) 2.83", "O1–O(l) 2.89"], "structure_Å": "O1 0.00 0.00 1.75; C2 -0.76 -0.94 2.15; H3 -1.24 -0.78 3.13; O4 -1.02 -2.00 1.52; H5 -0.37 -1.79 0.15; Ru(s) 0.96 -0.15 -0.09; Ru(s) 1.26 -2.80 -0.17; O(l) 2.01 1.37 0.66; O(l) -1.87 0.90 -0.18; O(l) 2.33 -1.36 0.72"}}, "doubts": ["The barrier to getting through the layer from the gas has no estimate here, and may be what limits this step.", "Some of these results are doubtful; see the notes after them."], "notes_on_the_results": {"doubts": ["In rev-vdW-DF2 1 of 5 starts of HCOOH* on the clean face didn't stay as they were. The lowest of those became COOH* + H*, 0.36 eV below the given state, which may be short-lived."]}, "run_times": ["a search for a fragment's layers with the learned potential PET-MAD (112 atoms): 3,385 s on 16 vCPUs (AMD EPYC).", "anneals by molecular dynamics, and relaxations with a learned potential, and not DFT (92 atoms): 122 s on one shared H100.", "relaxations with a learned potential, and not DFT (92 atoms): 2 s on one shared H100.", "rev-vdW-DF2 relaxation of a slab in our DFT code, 5 runs (92 atoms): 61 to 184 s each on 16 vCPUs (AMD EPYC, Intel Xeon).", "rev-vdW-DF2 single point on a slab in our DFT code, with a search for lower electronic states, 4 runs (92 to 97 atoms): 26 to 1,300 s each on 16 vCPUs (AMD EPYC, Intel Xeon).", "a search for a fragment's poses with the learned potential PET-MAD (85 atoms): 499 s on 16 vCPUs (AMD EPYC).", "a search for a step's saddles with the learned potential PET-MAD, 2 runs (85 to 97 atoms): 803 to 1,745 s each on 16 vCPUs (Intel Xeon).", "a search for a fragment's poses among spectators with the learned potential PET-MAD (97 atoms): 506 s on 16 vCPUs (AMD EPYC).", "rev-vdW-DF2 search for a saddle and its ends in our DFT code, with the learned potential PET-MAD choosing the steps (97 atoms): 1,387 s on 16 vCPUs (AMD EPYC).", "r²SCAN+rVV10 single point on a slab in our DFT code, with a search for lower electronic states, 2 runs (92 to 97 atoms): 263 to 371 s each on 16 vCPUs (AMD EPYC).", "optB88-vdW single point on a slab in our DFT code, with a search for lower electronic states, 2 runs (92 to 97 atoms): 66 to 192 s each on 16 vCPUs (AMD EPYC, Intel Xeon).", "RPBE single point on a slab in our DFT code, with a search for lower electronic states, 2 runs (92 to 97 atoms): 64 to 131 s each on 16 vCPUs (AMD EPYC, Intel Xeon).", "rev-vdW-DF2 force constants of an adsorbate by finite differences in our DFT code (97 atoms): 1,426 s on 16 vCPUs (Intel Xeon)."]}